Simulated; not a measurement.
{"material": "amorphous SiO₂/largely crystalline HfO₂ with an oxide layer of 75% Nd and 25% In", "family": "dipole layers between amorphous silica and largely crystalline hafnia", "design": {"dopant": "In", "codopant": "Nd", "share": 75}, "added_cations_1e14_per_cm2": {"In": 1.81, "Nd": 5.44}, "method": "Learned potentials made this structure. NEP89 quenched the two films, and PET-MAD relaxed them, and then, with every mass set to 25 u, melted the middle of the stack at 5000 K, held it at 3200 K for 4.5 ps, cooled it to 1400 K in 9 ps and then to 100 K, and relaxed it. r²SCAN in our DFT code at 500 eV (PAW, Γ point, dipole correction) then relaxed it for up to 12 steps, towards 0.12 eV/Å. Atoms tagged 0 stayed where the potentials put them, and those tagged 2 moved as one body. The undoped stacks' and crystalline oxides' values were calculated beforehand in our DFT code, with the same PAW files. A threshold shift is the vacuum step of a blank, which is the same stack with a layer of HfO₂, less this stack's. The learned potential is poor for open 4f shells, so it melted La in place of Nd, and only the DFT relaxation tells the two apart. There Nd is trivalent, with its 4f electrons held in the core, so their levels are left out of the gap.", "check_against_measurements": "This method missed its check: for six elements, differences between mean shifts were 0.32 V off, where 0.25 was allowed and predicting no change gives 0.44. That supports a large change's direction, and not its size. The other quantities are unchecked. No measured shift was compared for In. No measured shift was compared for Nd.", "limits": "There is no silicon channel, gate metal or fixed charge, and the layer was put at the interface by hand. The potentials have no explicit long-range electrostatics. PET-MAD's energies favour large dipoles more than r²SCAN's do, so it probably exaggerates differences between layers. The slab's free faces can set its gap. The melt's height is fixed by an assumed volume for each oxide, which the added thickness mostly repeats.", "note": "This is one small glass. Its step scatters from glass to glass by 0.6 to 1.2 V, depending on the layer, so only the mean of many is a prediction. A state's shares are as our DFT code divides it among the atoms, and another division would give other shares.", "caution": "Some of these results are doubtful; see the notes after them.", "zero_of_the_shifts": "The blank only adds HfO₂ to HfO₂, which should shift nothing, yet its vacuum step lies 0.26 ± 0.05 V from that of the stack with no layer, for an unknown cause. So the zero of these shifts is unsure by about that much, and those from the blank were mostly more negative than the measured ones.", "threshold_shift_of_all_cells_V": {"mean": -0.506, "standard_error": 0.07, "cells": 128, "mean_from_the_stack_with_no_layer": -0.242}, "r2SCAN": {"vacuum_step_hafnia_less_silica_eV": -1.242, "slab_gap_eV": 3.816, "highest_filled_state_shares": {"O": 0.94, "Si": 0.0, "Hf": 0.02, "In": 0.0, "Nd": 0.03}, "lowest_empty_state_shares": {"O": 0.51, "Si": 0.01, "Hf": 0.12, "In": 0.3, "Nd": 0.07}, "threshold_shift_V": -0.251, "largest_force_left_eV_per_angstrom": 0.085, "dopants": {"In": {"effective_coordination_number": 4.84, "oxygen_bond_angstrom": 2.114, "share_of_its_oxygens_on_Si": 0.3, "share_of_its_oxygens_on_Hf": 0.6}, "Nd": {"effective_coordination_number": 5.37, "oxygen_bond_angstrom": 2.386, "share_of_its_oxygens_on_Si": 0.27, "share_of_its_oxygens_on_Hf": 0.69}}, "Si_O_Si_bridges": 45, "oxygens_on_one_Si": 6, "O_O_bonds": 0}, "HSE06_on_that_structure": {"vacuum_step_hafnia_less_silica_eV": -1.364, "slab_gap_eV": 4.872}, "structure_from_the_learned_potentials": {"cell_angstrom": [10.5, 10.5, 29.0], "elements": "O Si Si O O Si Si O O Si O O Si O O O O O Si O O O O O O O O O Si O O Si O O O Si Si O O O Si O O O Si O O Si O O Si Si Si O Si O O O O Si O O Si Si Si O Si Si O O O O Hf Hf O Hf Hf O O O Hf Hf O O O O O O O O O O Hf O O O Hf Hf Hf O O O O O O Hf O Hf O O O O O O O O O Hf Hf Hf O O O Hf O O O Hf O O Hf Hf Hf O O Hf O O Hf O O Hf O Hf In O Nd Nd O O O O Nd O O O O O Nd Nd O In Nd O", "tags": "10001011111010010011000010101010111011110000100001011100011010100010011012111211221212221212222112122111222112121122222121111112121121222211112211111111111111111111", "positions_angstrom": [[10.187, 0.142, 9.73], [2.773, 7.508, 5.922], [5.548, 6.995, 6.726], [3.584, 1.217, 7.667], [2.666, 1.194, 10.101], [3.217, 6.475, 8.432], [10.295, 5.035, 10.446], [2.628, 2.556, 12.354], [4.768, 10.242, 9.49], [6.206, 9.872, 10.15], [7.989, 2.102, 9.652], [2.497, 7.604, 7.521], [2.524, 1.063, 11.715], [8.548, 8.969, 5.764], [0.393, 4.509, 6.5], [9.894, 9.003, 11.787], [6.854, 7.806, 7.238], [10.115, 5.268, 8.863], [4.016, 1.143, 9.211], [4.461, 6.986, 12.241], [9.142, 8.653, 8.334], [6.147, 5.694, 5.964], [2.276, 0.732, 5.534], [8.913, 0.657, 7.301], [1.044, 4.051, 10.769], [10.33, 0.14, 5.157], [0.994, 0.586, 12.049], [8.212, 4.478, 7.208], [10.153, 0.058, 11.348], [4.796, 1.503, 5.384], [9.072, 4.3, 11.166], [2.027, 4.667, 6.454], [4.342, 4.772, 10.36], [9.001, 1.056, 11.947], [7.251, 2.881, 12.152], [0.05, 9.358, 8.754], [5.395, 3.922, 9.452], [3.595, 0.088, 12.331], [6.516, 0.477, 11.363], [2.937, 6.742, 10.01], [6.69, 4.342, 6.665], [7.545, 0.778, 5.04], [4.416, 7.71, 5.77], [2.776, 3.269, 6.044], [7.633, 1.612, 11.209], [5.593, 3.934, 7.807], [2.401, 5.958, 5.486], [9.656, 5.201, 7.316], [9.346, 6.672, 6.705], [7.222, 5.492, 12.653], [8.824, 0.057, 5.769], [1.715, 3.875, 12.25], [0.579, 7.923, 11.298], [0.9, 8.414, 9.768], [1.202, 10.078, 5.862], [2.55, 5.073, 7.942], [4.798, 6.534, 8.086], [10.401, 6.455, 11.22], [4.986, 2.372, 9.693], [6.364, 1.635, 5.798], [6.767, 4.473, 10.106], [6.475, 1.238, 7.38], [7.507, 4.409, 11.546], [3.366, 1.736, 6.151], [7.773, 1.135, 8.363], [0.888, 9.844, 7.452], [3.675, 5.974, 11.259], [8.456, 7.984, 7.03], [6.737, 3.186, 5.552], [2.689, 5.2, 12.343], [7.373, 10.246, 9.109], [1.851, 8.677, 5.268], [4.569, 7.877, 19.815], [4.538, 2.192, 23.534], [6.739, 7.516, 19.714], [8.066, 9.274, 19.685], [4.298, 5.657, 16.884], [2.787, 1.044, 23.958], [8.157, 2.952, 18.095], [3.14, 2.383, 19.18], [2.785, 10.11, 22.43], [6.29, 10.108, 22.429], [8.166, 0.881, 19.496], [4.537, 3.445, 21.952], [4.915, 3.8, 17.567], [6.29, 8.736, 23.899], [9.788, 8.735, 23.91], [8.048, 8.697, 21.947], [10.128, 5.954, 15.734], [2.785, 6.297, 23.959], [6.527, 4.623, 20.275], [4.538, 0.721, 22.143], [9.785, 4.855, 22.435], [8.037, 5.973, 22.139], [6.288, 1.044, 23.957], [4.552, 5.992, 18.935], [7.596, 2.659, 19.989], [4.537, 7.443, 23.531], [2.701, 8.976, 16.863], [1.029, 8.697, 21.947], [8.04, 3.447, 21.95], [9.479, 7.49, 19.68], [7.946, 1.207, 15.891], [5.978, 9.914, 20.16], [1.036, 0.724, 22.141], [2.784, 4.856, 22.437], [4.536, 5.97, 22.144], [1.231, 9.072, 19.877], [5.602, 0.904, 17.314], [6.289, 3.485, 23.905], [2.853, 10.192, 20.232], [8.039, 0.724, 22.138], [1.321, 4.286, 18.076], [5.949, 6.422, 16.188], [1.036, 3.446, 21.955], [2.783, 8.736, 23.898], [6.287, 6.295, 23.957], [8.039, 2.191, 23.532], [6.287, 4.857, 22.434], [4.434, 0.632, 18.926], [4.538, 8.696, 21.947], [5.378, 8.971, 14.268], [9.714, 4.565, 20.228], [8.098, 6.05, 19.72], [5.695, 2.191, 19.756], [9.913, 9.905, 20.39], [8.477, 9.639, 17.744], [8.039, 7.443, 23.53], [2.73, 4.59, 20.401], [9.783, 3.483, 23.908], [1.14, 3.314, 19.777], [7.984, 5.98, 15.848], [1.034, 7.444, 23.531], [7.601, 4.019, 15.386], [9.784, 6.291, 23.959], [9.788, 10.105, 22.432], [9.787, 1.04, 23.96], [1.035, 5.972, 22.143], [4.502, 3.957, 19.657], [8.368, 5.896, 17.797], [0.3, 1.79, 18.825], [9.212, 1.154, 17.637], [2.787, 3.486, 23.91], [1.036, 2.19, 23.537], [6.549, 2.682, 16.714], [1.731, 7.864, 12.404], [0.402, 6.374, 17.943], [6.599, 9.381, 16.149], [0.003, 1.906, 16.104], [4.466, 8.913, 18.084], [2.983, 0.436, 17.305], [0.691, 3.997, 13.495], [1.622, 6.195, 14.526], [2.422, 8.656, 14.954], [2.649, 6.887, 16.9], [0.997, 8.856, 17.882], [7.933, 7.762, 14.957], [6.352, 8.415, 10.705], [2.181, 2.574, 16.704], [6.785, 7.737, 12.801], [2.553, 7.574, 19.882], [3.555, 8.783, 13.2], [9.226, 2.653, 14.384], [3.089, 4.639, 15.587]]}, "structure_after_r2SCAN": {"cell_angstrom": [10.5, 10.5, 29.0], "elements": "O Si Si O O Si Si O O Si O O Si O O O O O Si O O O O O O O O O Si O O Si O O O Si Si O O O Si O O O Si O O Si O O Si Si Si O Si O O O O Si O O Si Si Si O Si Si O O O O Hf Hf O Hf Hf O O O Hf Hf O O O O O O O O O O Hf O O O Hf Hf Hf O O O O O O Hf O Hf O O O O O O O O O Hf Hf Hf O O O Hf O O O Hf O O Hf Hf Hf O O Hf O O Hf O O Hf O Hf In O Nd Nd O O O O Nd O O O O O Nd Nd O In Nd O", "tags": "10001011111010010011000010101010111011110000100001011100011010100010011012111211221212221212222112122111222112121122222121111112121121222211112211111111111111111111", "positions_angstrom": [[10.218, 0.136, 9.73], [2.773, 7.508, 5.922], [5.548, 6.995, 6.726], [3.584, 1.217, 7.667], [2.653, 1.122, 10.047], [3.217, 6.475, 8.432], [10.315, 4.977, 10.424], [2.722, 2.544, 12.245], [4.78, 10.196, 9.449], [6.215, 9.837, 10.122], [7.998, 2.09, 9.652], [2.497, 7.604, 7.521], [2.546, 1.048, 11.661], [8.548, 8.969, 5.764], [0.393, 4.509, 6.5], [9.976, 8.968, 11.776], [6.854, 7.806, 7.238], [10.115, 5.268, 8.863], [4.028, 1.101, 9.196], [4.506, 6.879, 12.182], [9.142, 8.653, 8.334], [6.147, 5.694, 5.964], [2.276, 0.732, 5.534], [8.913, 0.657, 7.301], [1.077, 3.991, 10.672], [10.33, 0.14, 5.157], [0.999, 0.637, 12.046], [8.212, 4.478, 7.208], [10.194, 0.02, 11.34], [4.796, 1.503, 5.384], [9.113, 4.193, 11.13], [2.027, 4.667, 6.454], [4.314, 4.728, 10.277], [8.996, 0.974, 11.925], [7.282, 2.817, 12.147], [0.05, 9.358, 8.754], [5.41, 3.876, 9.447], [3.629, 0.107, 12.29], [6.494, 0.448, 11.336], [2.943, 6.741, 9.997], [6.69, 4.342, 6.665], [7.545, 0.778, 5.04], [4.416, 7.71, 5.77], [2.776, 3.269, 6.044], [7.629, 1.556, 11.188], [5.593, 3.934, 7.807], [2.401, 5.958, 5.486], [9.656, 5.201, 7.316], [9.346, 6.672, 6.705], [7.381, 5.429, 12.689], [8.824, 0.057, 5.769], [1.756, 3.816, 12.148], [0.602, 7.858, 11.238], [0.896, 8.367, 9.716], [1.202, 10.078, 5.862], [2.55, 5.073, 7.942], [4.798, 6.534, 8.086], [10.409, 6.394, 11.205], [5.001, 2.325, 9.689], [6.364, 1.635, 5.798], [6.755, 4.437, 10.158], [6.475, 1.238, 7.38], [7.563, 4.341, 11.564], [3.366, 1.736, 6.151], [7.773, 1.135, 8.363], [0.888, 9.844, 7.452], [3.686, 5.921, 11.193], [8.456, 7.984, 7.03], [6.737, 3.186, 5.552], [2.698, 5.15, 12.252], [7.387, 10.242, 9.099], [1.851, 8.677, 5.268], [4.778, 7.763, 19.348], [4.712, 2.017, 23.091], [6.907, 7.339, 19.266], [8.236, 9.087, 19.266], [4.457, 5.464, 16.426], [2.961, 0.869, 23.515], [8.331, 2.78, 17.702], [3.311, 2.29, 18.659], [2.959, 9.934, 21.987], [6.464, 9.933, 21.986], [8.327, 0.698, 19.087], [4.711, 3.27, 21.509], [5.132, 3.665, 17.147], [6.464, 8.56, 23.456], [9.962, 8.559, 23.467], [8.222, 8.522, 21.504], [10.282, 6.004, 15.338], [2.959, 6.121, 23.516], [6.696, 4.459, 19.838], [4.712, 0.545, 21.7], [9.959, 4.679, 21.992], [8.211, 5.798, 21.696], [6.462, 0.868, 23.514], [4.731, 5.861, 18.474], [7.739, 2.463, 19.567], [4.711, 7.268, 23.088], [2.866, 8.837, 16.516], [1.203, 8.522, 21.504], [8.214, 3.272, 21.507], [9.635, 7.292, 19.244], [8.111, 1.009, 15.524], [6.158, 9.726, 19.732], [1.21, 0.549, 21.698], [2.958, 4.681, 21.994], [4.71, 5.795, 21.701], [1.412, 8.962, 19.446], [5.753, 0.84, 16.876], [6.463, 3.31, 23.462], [3.04, 10.076, 19.785], [8.214, 0.548, 21.696], [1.396, 4.217, 17.636], [6.082, 6.087, 15.575], [1.21, 3.27, 21.512], [2.957, 8.561, 23.456], [6.461, 6.12, 23.514], [8.214, 2.015, 23.089], [6.461, 4.682, 21.991], [4.566, 0.544, 18.469], [4.712, 8.52, 21.504], [5.393, 8.904, 14.093], [9.895, 4.411, 19.792], [8.24, 5.868, 19.239], [5.836, 2.037, 19.333], [10.08, 9.734, 19.949], [8.652, 9.46, 17.339], [8.213, 7.268, 23.087], [2.892, 4.442, 19.958], [9.957, 3.307, 23.465], [1.231, 3.266, 19.336], [8.154, 5.87, 15.353], [1.208, 7.268, 23.088], [7.931, 3.835, 15.016], [9.958, 6.116, 23.516], [9.962, 9.93, 21.989], [9.961, 0.864, 23.517], [1.209, 5.796, 21.7], [4.669, 3.832, 19.206], [8.496, 5.76, 17.315], [0.478, 1.67, 18.433], [9.406, 0.978, 17.252], [2.961, 3.31, 23.467], [1.21, 2.015, 23.094], [6.75, 2.589, 16.27], [1.818, 7.774, 12.258], [0.496, 6.311, 17.508], [6.782, 9.441, 15.826], [0.204, 1.682, 15.748], [4.719, 8.801, 17.61], [3.126, 0.303, 16.893], [0.724, 3.898, 13.369], [1.779, 6.152, 14.299], [2.402, 8.595, 14.662], [2.799, 6.732, 16.441], [1.122, 8.716, 17.475], [8.017, 7.748, 14.654], [6.382, 8.383, 10.664], [2.301, 2.461, 16.358], [6.714, 7.598, 12.73], [2.75, 7.484, 19.36], [3.613, 8.748, 13.004], [9.44, 2.436, 14.056], [3.199, 4.416, 15.241]]}, "notes_on_the_results": {"known_limit": "Where our DFT code holds a lanthanide's 4f shell in the core, it uses pslibrary's PAW files with an added f projector. That projector was set by agreement with VASP, so a repeat in VASP isn't wholly independent. "}, "run_times": ["melt and quench of 2 cells with the learned potential PET-MAD, 64 runs (164 atoms): 2,383 to 6,488 s each on 4 vCPUs (AMD EPYC, Intel Xeon).", "r²SCAN relaxation in our DFT code, 128 runs (164 atoms): 178 to 1,226 s each on 16 vCPUs (AMD EPYC, Intel Xeon).", "HSE06 single point in our DFT code, 4 runs (164 atoms): 500 to 1,017 s each on 16 vCPUs (AMD EPYC, Intel Xeon)."]}